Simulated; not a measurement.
{"formula": "EuNi4B", "space_group": "P6/mmm", "property": "relaxed structure and formation energy", "method": {"name": "r²SCAN", "program": "dft", "known_error": "On alloys and other crystals with few anions or none in our tests, it missed measured formation enthalpies by 0.05 eV per atom and volumes by 1.5% on average. Its competing phases and elements may have used one too. Put on one zero, their energies agreed within 0.13 meV per atom in nine of ten, but about one magnetic run in fifty ended in another state."}, "notes": ["A learned potential took the relaxation's first steps, and DFT finished it. No distortion of lower symmetry was looked for, except any that an order of spins or orbitals brings, so the crystal may be unstable against one.", "The hull is built from a list of measured and predicted phases of these elements, in the same method. Most of those were relaxed by a learned potential and then loosely by DFT, which in a few left the potential's cell as it was.", "In our tests the cohesive energies of 22 transition metals missed by 0.4 eV per atom on average, and a compound carries its elements' errors in proportion.", "The states at the Fermi level are averaged over about 0.1 eV.", "A label such as Eu1 counts that element's sites, in the structure's order.", "r²SCAN puts Eu's filled 4f levels too high, which narrows the gap of a compound of divalent Eu or closes it, and its volume can be 5% too small. It also binds trivalent Eu too weakly, by about 0.6 eV for each Eu atom beyond its usual error, in our test against measurement.", "r²SCAN can choose the wrong magnetic order in a metal."], "caution": "Some of these results are doubtful; see the notes after them.", "structure": {"cell": {"a": 5.041, "c": 6.825}, "sites": [["Eu", "1a", 0, 0, 0], ["Eu", "1b", 0, 0, 0.5], ["Ni", "2c", "1/3", "2/3", 0], ["Ni", "6i", 0.5, 0, 0.2945], ["B", "2d", "1/3", "2/3", 0.5]], "relaxed_in": "r²SCAN", "before_relaxation": {"source": "a calculated one from the Materials Project", "space_group": "P6/mmm", "cell": {"a": 5.076, "c": 6.905}, "sites": [["Eu", "1a", 0, 0, 0], ["Eu", "1b", 0, 0, 0.5], ["Ni", "2c", "1/3", "2/3", 0], ["Ni", "6i", 0.5, 0, 0.2945], ["B", "2d", "1/3", "2/3", 0.5]]}}, "values": {"formation_energy_eV_per_atom": -0.294, "energy_above_hull_meV_per_atom": 0, "cohesive_energy_eV_per_atom": 4.79, "band_gap_eV": 0.0, "states_at_fermi_level_per_eV_per_atom": 0.97, "unenhanced_sommerfeld_coefficient_mJ_per_K2_per_mol_of_atoms": 2.29, "density_g_per_cm3": 8.79, "volume_Å3_per_atom": 12.52, "magnetic_order": "ferromagnetic", "kind_of_order_is_decided_in_this_method": true, "net_moment_μB_per_formula_unit": 6.58, "dimensions_of_bonding": 3, "is_polar": false, "nearest_neighbours_Å": {"Ni–B": 2.02, "Ni–Ni": 2.48, "Eu–Ni": 2.88}, "neighbours": {"Eu1": "18 Ni (6 at 2.91 and 12 at 3.22 Å) and 2 Eu at 3.41 Å", "Eu2": "12 Ni at 2.88 Å, 6 B at 2.91 Å and 2 Eu at 3.41 Å", "Ni1": "9 Ni (6 at 2.48 and 3 at 2.91 Å) and 3 Eu at 2.91 Å", "Ni2": "2 B at 2.02 Å (92° apart), 7 Ni (2 at 2.48, 4 at 2.52 and 1 at 2.80 Å) and 4 Eu (2 at 2.88 and 2 at 3.22 Å)", "B": "6 Ni at 2.02 Å and 3 Eu at 2.91 Å [BNi₆Eu₃ tricapped trigonal prism]"}, "lowest_mixture_of_other_formulas": [{"formula": "Eu3Ni13B2", "space_group": "P6/mmm", "share_of_atoms": 0.531, "formation_energy_eV_per_atom": -0.234, "structure_is_by_analogy": true}, {"formula": "Eu3Ni7B2", "space_group": "R-3m", "share_of_atoms": 0.271, "formation_energy_eV_per_atom": -0.311, "structure_is_by_analogy": true}, {"formula": "EuNi12B6", "space_group": "R-3m", "share_of_atoms": 0.198, "formation_energy_eV_per_atom": -0.371, "structure_is_from": "the Materials Project"}], "energy_above_that_mixture_meV_per_atom": -12}, "notes_on_the_results": {"notes": ["One structure of this formula that might lie lower, EuNi₄B (structure by analogy, space group Imma, with 36 atoms in its primitive cell), went uncalculated, so the energy above the hull may be too low.", "The formation energy is relative to distorted bcc Eu (antiferromagnetic in r²SCAN), ferromagnetic fcc Ni and α-rhombohedral B.", "No other structure of this formula was found to lie lower.", "The relaxed crystal is itself among the listed phases, one from the Materials Project, and the Materials Project or the COD lists a sample in its space group."]}, "run_times": {"relaxation_and_ground_state": ["r²SCAN single point, 3 runs (12 atoms, spin-polarised): from 15 s (100 k-points) to 19 s (384 k-points, light settings) on 4 vCPUs (AMD EPYC), summing to 53 s.", "r²SCAN single point, 7 runs (spin-polarised): from 18 s (12 atoms, 800 k-points) to 1.7 min (24 atoms, 400 k-points) on 16 vCPUs (AMD EPYC), summing to 5.4 min.", "r²SCAN relaxation (12 atoms, 384 k-points, spin-polarised, 5 steps): 15 s on 16 vCPUs (AMD EPYC).", "r²SCAN single point with band energies (12 atoms, 800 k-points, bands at 146 k-points, spin-polarised): 22 s on 16 vCPUs (AMD EPYC).", "Together these used 1.7 vCPU-hours."]}}